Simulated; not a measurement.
{"formula": "NiRh2Se2", "space_group": "Ibam", "property": "Bader charges", "method": {"name": "r²SCAN, with Bader's analysis of the density", "program": "our DFT code", "known_error": "In our tests on over 100 crystals, our DFT code's and VASP's mean charges of an element differed by 0.01 e in the median, and by about 0.3 e at most, in perchlorates, where our DFT code's match a calculation with all the electrons."}, "notes": ["A Bader charge is not an oxidation state: in a salt it's usually smaller, and in an alloy it also counts how the atoms share the space.", "Our own script averages the atoms' charges, and gives any maximum of the density on a bond between two like atoms of a non-metal or metalloid to those atoms.", "Electrons between the atoms, as in an electride, count as an atom's unless the density has a maximum there."], "values": {"mean_charges_e": {"Ni": 0.23, "Rh": 0.1, "Se": -0.22}, "mean_basin_volumes_Å3": {"Ni": 10.6, "Rh": 15.4, "Se": 17.0}}, "structure": {"cell": {"a": 6.013, "b": 10.298, "c": 4.861}, "sites": [["Ni", "4a", 0, 0, 0.25], ["Rh", "8j", 0.1249, 0.385, 0], ["Se", "8j", 0.2305, 0.1454, 0]], "relaxed_in": "r²SCAN", "starting_structure": "a calculated one from the Alexandria database"}, "ground_state": {"method": "r²SCAN", "program": "our DFT code", "energy_above_hull_meV_per_atom": 72, "magnetic_order": "none"}, "run_times": {"this_property": ["Our DFT code, r²SCAN single point with Bader charges (10 atoms, 600 k-points): 51 s on 4 vCPUs (AMD EPYC)."]}}